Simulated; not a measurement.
{"formula": "Sr2FeSnO6", "space_group": "Fm-3m", "property": "magnetic ordering temperature, exchange couplings and magnons", "method": {"name": "r²SCAN linear response, with a classical Monte Carlo", "program": "The DFT code and UppASD 6.0.2"}, "notes": ["The spins are turned slightly, with all the electrons free to relax, and the energy is mapped on E = −Σ J e·e over pairs of unit vectors, so a positive J favours parallel spins.", "The response leaves out the U with which the crystal was relaxed.", "The Curie–Weiss temperature is much rougher than an ordering temperature, and can have the wrong sign where couplings compete.", "A coupling's neighbours are the number of such pairs that an atom of its first site has, on average.", "The values leave out spin–orbit coupling.", "The remaining notes are on the crystal's structure and ground state.", "r²SCAN+U can choose the wrong magnetic order, or give one to a crystal that really has none."], "caution": "Some of these results are doubtful; see the notes after them.", "structure": {"cell": {"a": 7.924}, "sites": [["Sr", "8c", 0.25, 0.25, 0.25], ["Fe", "4a", 0, 0, 0], ["Sn", "4b", 0.5, 0.5, 0.5], ["O", "24e", 0.2439, 0, 0]], "relaxed_in": "r²SCAN+U (U = 2.5 eV on Fe)", "starting_structure": "a calculated one from the Alexandria database"}, "values": {"curie_temperature_K": 348, "mean_field_temperature_K": 458, "curie_weiss_temperature_K": 458, "model_keeps_the_order": true, "magnon_bandwidth_meV": 88, "spin_wave_stiffness_meV_Å2": 261, "exchange_stiffness_pJ_per_m": 3.4, "mean_spins_with_what_they_induce_μB": {"Fe": 4.0}, "chief_couplings": [{"pair": "Fe–Fe", "distance_Å": 5.6, "neighbours": 12, "J_meV": 11.4}, {"pair": "Fe–Fe", "distance_Å": 7.92, "neighbours": 6, "J_meV": -2.3}, {"pair": "Fe–Fe", "distance_Å": 9.7, "neighbours": 24, "J_meV": -0.22}]}, "ground_state": {"method": "r²SCAN+U", "program": "dft", "energy_above_hull_meV_per_atom": 61, "magnetic_order": "ferromagnetic"}, "notes_on_the_results": {"notes": ["An oxide or a halide without a gap is often a false metal, whose couplings can be far from the real crystal's.", "In this calculation it is a metal.", "All of one atom's couplings add up to: Fe +118 meV. The model fades them out between 12 and 24 Å, and each sum is of the faded ones, though the chief couplings are given whole.", "In the model this order is stable against every small turn, so no spiral, canting or other order lies lower.", "The magnons are from linear spin-wave theory without anisotropy. The higher magnons would be broadened by the electrons' spin flips.", "The response is on a k-mesh of 729 points, with a smearing of 0.1 eV.", "A metal's distant couplings converge slowly. In our test on 142 metals of up to 16 atoms, by the force theorem, a k-mesh 1.5 times as fine, with the couplings faded out by 36 Å, changed the mean-field temperature by a median 1%. It changed those stiffnesses and magnon speeds that we would give as values by a median 3%, and one in ten by over 14%, and it reversed the order's stability against small turns in 9 of the metals.", "The remaining notes are on the crystal's structure and ground state.", "Another structure of this formula, one from the Materials Project in space group Cmmm, lies 20 meV per atom below the crystal.", "The Fe ions lie on a symmetry axis and, by a rough count from the net moment, may have their d level partly filled, and no run started from a Jahn–Teller distortion that alternates from ion to ion. So r²SCAN+U could have missed a gap that needs such a distortion, or an order of the orbitals or charges.", "The crystal comes out as a metal with its U, which suits insulators: a U favours moments, and an order of charges or orbitals that would open a gap can be missed."]}, "run_times": {"this_property": ["r²SCAN single point (10 atoms, 5×5×5 k-mesh, spin-polarised, light settings): 11 s on 4 vCPUs (Intel Xeon).", "r²SCAN single point with exchange couplings (10 atoms, 9×9×9 k-mesh, spin-polarised): 5.3 min on 4 vCPUs (Intel Xeon).", "UppASD, classical Heisenberg Monte Carlo temperature scan with the model's ground state and spin waves (1 spin and 229 couplings per cell, supercells of some thousands of spins): 3.4 min on 2 vCPUs (AMD EPYC).", "Together these used 29 vCPU-minutes."]}}